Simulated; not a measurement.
{"formula": "SrGeO3", "space_group": "P-1", "property": "effective masses", "method": {"name": "r²SCAN without spin–orbit coupling or phonons, as the bare bands' conductivity masses, averaged over each edge's carriers at 300 K", "program": "The DFT code and BoltzTraP2 26.3.1", "known_error": "We have no test on bands as narrow as its holes', whose masses depend strongly on the functional, and whose real carriers often hop as small polarons, while in our tests the electrons' masses of 12 semiconductors were 8% off HSE06's."}, "notes": ["A carrier's mass is the harmonic mean over directions.", "The distance to the next band is the least at one k-point, among the states within 0.1 eV of the edge.", "Values are capped at 50 mₑ. A heavier mass is only rough, and the interpolation's noise can make it far too light.", "The remaining notes are on the crystal's structure and ground state.", "The gap in r²SCAN is typically 20 to 30% too narrow, by our tests."], "values": {"electron_mass_mₑ": 0.44, "electron_masses_by_direction_mₑ": {"at 2° from a": 0.42, "normal to the ac plane": 0.44, "at 2° from c": 0.46}, "electron_density_of_states_mass_mₑ": 0.43, "effective_density_of_conduction_states_at_300_K_per_cm3": 7.1e+18, "conduction_bottom_at": "Γ", "distance_to_the_next_conduction_band_eV": 1.18, "hole_mass_mₑ": 7.3, "hole_masses_by_direction_mₑ": {"along c": 2.6, "at 23° from [1−10]": "over 50", "at 16° from [110]": "over 50"}, "hole_density_of_states_mass_mₑ": 11, "effective_density_of_valence_states_at_300_K_per_cm3": 9.6e+20, "valence_top_at": "Γ", "distance_to_the_next_valence_band_eV": 0.0}, "structure": {"cell": {"a": 8.664, "b": 9.956, "c": 11.178, "alpha": 73.93, "beta": 89.95, "gamma": 77.87}, "sites": [["Sr", "2i", 0.0681, 0.1484, 0.1562], ["Sr", "2i", 0.1011, 0.1488, 0.5155], ["Sr", "2i", 0.2483, 0.4979, 0.0105], ["Sr", "2i", 0.2486, 0.5023, 0.5087], ["Sr", "2i", 0.4153, 0.8501, 0.3371], ["Sr", "2i", 0.4237, 0.8425, 0.9858], ["Ge", "2i", 0.0032, 0.4952, 0.7507], ["Ge", "2i", 0.1056, 0.7909, 0.2165], ["Ge", "2i", 0.2406, 0.2034, 0.861], ["Ge", "2i", 0.2546, 0.7949, 0.7108], ["Ge", "2i", 0.4, 0.2037, 0.359], ["Ge", "2i", 0.4972, 0.5068, 0.7487], ["O", "2i", 0.0037, 0.5866, 0.86], ["O", "2i", 0.0426, 0.4141, 0.4035], ["O", "2i", 0.0774, 0.8963, 0.635], ["O", "2i", 0.0903, 0.1094, 0.8434], ["O", "2i", 0.1234, 0.6265, 0.178], ["O", "2i", 0.1308, 0.7631, 0.3757], ["O", "2i", 0.1849, 0.3684, 0.7403], ["O", "2i", 0.2308, 0.8965, 0.1409], ["O", "2i", 0.2436, 0.76, 0.8708], ["O", "2i", 0.2507, 0.2393, 0.0035], ["O", "2i", 0.2732, 0.1024, 0.3294], ["O", "2i", 0.3148, 0.6288, 0.6745], ["O", "2i", 0.3675, 0.2398, 0.5009], ["O", "2i", 0.3836, 0.3672, 0.2382], ["O", "2i", 0.4015, 0.8937, 0.6467], ["O", "2i", 0.42, 0.0971, 0.8444], ["O", "2i", 0.4539, 0.5865, 0.3588], ["O", "2i", 0.4949, 0.4154, 0.903]], "relaxed_in": "r²SCAN", "starting_structure": "a measured one from the Crystallography Open Database"}, "ground_state": {"method": "r²SCAN", "program": "dft", "energy_above_hull_meV_per_atom": 0, "magnetic_order": "none"}, "notes_on_the_results": {"notes": ["Holes, whose edge lies at Γ: 2.58 mₑ along c, 65 at 23° from [1−10] and 99 at 16° from [110], with a harmonic mean of 7.27. Their density-of-states mass, with all bands and valleys, is 11.3 mₑ. At the edge's own wavevector, the next band lies 0.03 eV lower. Among the states within 0.1 eV of the edge, that vertical distance falls to zero."]}, "run_times": {"this_property": ["r²SCAN single point with band energies, 6 runs (60 atoms, 12 k-points): from 14 s (bands at 1 k-point) to 3.7 min (bands at 272 k-points) on 16 vCPUs (AMD EPYC), summing to 14 min.", "BoltzTraP2, band interpolation and Boltzmann transport (60 atoms, 19 bands, 556 irreducible k-points): 7 s on 4 vCPUs (AMD EPYC).", "Together these used 3.8 vCPU-hours."]}}